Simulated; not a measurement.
{"formula": "LaNbO4", "space_group": "C2/c", "property": "point defect", "of": {"defect": "O vacancy", "site": ["O", "8f", 0.1497, 0.2949, 0.6602]}, "method": {"name": "HSE06 supercell at one k-point, with the atoms held where r²SCAN left them after a search in PBEsol, and corrected for its size", "program": "VASP 6.6.1, with our DFT code for the band gap and the permittivities, and pydefect 0.10.1 for the correction", "known_error": "Seven anion vacancies' levels were 0.5 eV from measured ones on average."}, "notes": ["The remaining notes are on the crystal's structure and ground state.", "In a wide-gap oxide of Ti, V, Nb, Ta, Mo or W, the gap in r²SCAN is typically 0 to 15% below the measured edge of absorption, by our tests."], "caution": "Some of these results are doubtful; see the notes after them.", "values": {"host_band_gap_eV": 5.37, "stable_charges": [2, 1, 0], "further_charges_may_be_stable": true, "transition_levels": [{"charges": "+2/+1", "above_valence_band_eV": 3.79, "below_conduction_band_eV": 1.58}, {"charges": "+1/0", "above_valence_band_eV": 3.86, "below_conduction_band_eV": 1.51}]}, "structure": {"cell": {"a": 7.401, "b": 11.563, "c": 5.241, "beta": 131.53}, "sites": [["La", "4e", 0, 0.1287, 0.25], ["Nb", "4e", 0, 0.6069, 0.25], ["O", "8f", 0.1497, 0.2949, 0.6602], ["O", "8f", 0.2386, 0.4665, 0.179]], "relaxed_in": "r²SCAN", "starting_structure": "a measured one from the Crystallography Open Database"}, "ground_state": {"method": "r²SCAN", "program": "our DFT code", "energy_above_hull_meV_per_atom": 0, "magnetic_order": "none"}, "notes_on_the_results": {"notes": ["Charges from +2 to 0 were calculated, in a supercell of 60 atoms whose images lie 10.3 Å apart. There, at one mean-value k-point, away from Γ, VASP relaxed six defect structures with PBEsol, and then, with r²SCAN, the best at each charge that the defect held. A relaxation stops, often at its first step in the second functional, once it is predicted to gain under 4 meV more in the first or 8 meV in the second, and that gain is counted. One that runs out of steps may have up to 50 meV left. The size correction (after Kumagai and Oba) uses a static permittivity of 14 to 41 by axis. Of two sites it is on the one that is lowest at a charge of +2, by 0.24 eV in PBEsol. Its other charges were started only there, and on another site its levels may differ.", "VASP then ran HSE06 on three of the defect's structures and on the perfect cell, with the atoms held. Those are the states that were stable in r²SCAN or might become so, and the hybrid hasn't tested any other charge. The valence-band top is the perfect cell's highest level, moved by r²SCAN's step from its k-point to the true top, and the gap of 5.4 eV is HSE06's by our DFT code.", "As the Fermi level rises through the gap, the defect's charge goes from +2 to +1, then 0. (+2/+1) lies 3.79 eV above the valence-band top and 1.58 eV below the conduction-band bottom. (+1/0) lies 3.86 eV above the valence-band top and 1.51 eV below the conduction-band bottom. No negative state was found to be stable in the gap.", "Counting from the valence-band top, the study from r²SCAN's energies, in the same gap, has (+2/+1) at 3.65 eV; (+1/0) at 3.86 eV.", "At a charge of +2, its nearest Nb (at first 1.85 Å away) moves about 0.5 Å outwards. At a charge of +1, with one unpaired electron and 72% of the atoms' spin on one Nb, its nearest Nb (at first 1.85 Å away) moves about 0.2 Å outwards. At a charge of 0, its nearest Nb (at first 1.85 Å away) moves about 0.1 Å inwards.", "No run was made at a negative charge, since the search stops where PBEsol shows no level of the defect's own for more electrons, so such a state isn't ruled out.", "The charge +1 is stable by only 0.03 eV, which is within this method's error, so it may not be stable at all. In such a compound of Nb, HSE06's gap may be too wide as well as too narrow, and the levels' depths err with it."]}, "run_times": {"this_property": ["Our DFT code, r²SCAN single point (12 atoms, 60 k-points): 9 s on 4 vCPUs (AMD EPYC).", "Our DFT code, HSE06 single point with band energies (12 atoms, 32 k-points, bands at 6 k-points): 83 s on 16 vCPUs (AMD EPYC).", "Our DFT code, r²SCAN single point with band energies (12 atoms, 128 k-points, bands at 4 k-points): 12 s on 4 vCPUs (AMD EPYC).", "Our DFT code, r²SCAN DFPT Γ-point phonons, permittivity and Born charges with their ground state (12 atoms, 60 k-points, further k-points of its own for the field's response): 13 s on 16 vCPUs (AMD EPYC).", "Our DFT code, r²SCAN DFPT Γ-point phonons with their ground state (12 atoms, 224 k-points): 48 s on 16 vCPUs (Intel Xeon).", "pydefect, finite-size charge corrections, 9 runs: 1 to 4 s each on 4 vCPUs (AMD EPYC), summing to 19 s.", "Its runs, timed or not, include those on the perfect crystal, and the semilocal search for the defect's structures."]}}